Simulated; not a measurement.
{"formula": "Ca3Ga2Si", "space_group": "Pnma", "property": "plasma frequency and Fermi velocity", "method": {"name": "r²SCAN", "program": "The DFT code and BoltzTraP2 26.3.1", "known_error": "In our tests on 28 metals, its plasma frequencies missed the measured ones by 13% in the median and were mostly too high, most of all in the magnets Fe and FeSn, at 1.7 and 2.6 times the measured."}, "notes": ["BoltzTraP2 interpolated the bands from 432 irreducible k-points. The sums over the Fermi surface are at 300 K, without spin–orbit coupling. The plasma frequency is Drude's, unscreened. All electrons are taken to have one mean free path λ, which isn't calculated. Correlations that make electrons heavier are left out."], "values": {"plasma_frequency_eV": 2.35, "rms_fermi_velocity_1e5_m_per_s": 3.05, "resistivity_times_mean_free_path_1e-16_ohm_m2": 30.6, "lowest_plasma_frequency_eV": 1.18, "highest_plasma_frequency_eV": 3.67, "resistivity_times_mean_free_path_along_best_axis_1e-16_ohm_m2": 13.6, "resistivity_times_mean_free_path_along_worst_axis_1e-16_ohm_m2": 89.2}, "structure": {"cell": {"a": 12.159, "b": 4.068, "c": 12.542}, "sites": [["Ca", "4c", 0.063, 0.25, 0.121], ["Ca", "4c", 0.2047, 0.25, 0.7934], ["Ca", "4c", 0.3839, 0.25, 0.0526], ["Ga", "4c", 0.3029, 0.25, 0.4871], ["Ga", "4c", 0.4716, 0.25, 0.8113], ["Si", "4c", 0.1306, 0.25, 0.3674]], "relaxed_in": "r²SCAN", "starting_structure": "a calculated one from the Alexandria database"}, "ground_state": {"method": "r²SCAN", "program": "dft", "energy_above_hull_meV_per_atom": 82, "magnetic_order": "none"}, "notes_on_the_results": {"notes": ["The plasma frequency is 3.67 eV along b, 1.34 along a and 1.18 along c, with a root mean square of 2.35. On their own k-mesh, these sums have 0.59 states per eV and atom at the Fermi level.", "The resistivity times λ is 13.6 × 10⁻¹⁶ Ω m² along b, 73.8 along a and 89.2 along c, with a harmonic mean of 30.6."]}, "run_times": {"this_property": ["r²SCAN single point with band energies, 7 runs (24 atoms, 90 k-points): from 29 s (bands at 32 k-points) to 96 s (bands at 320 k-points) on 16 vCPUs (Intel Xeon), summing to 8.1 min.", "BoltzTraP2, band interpolation and Boltzmann transport, 4 runs (24 atoms): from 3 s (10 bands, 32 irreducible k-points) to 6 s (11 bands, 432 irreducible k-points) on 4 vCPUs (AMD EPYC), summing to 17 s.", "Together these used 2.2 vCPU-hours."]}}